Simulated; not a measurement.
{"formula": "BiMn2O5", "space_group": "Pbam", "property": "relaxed structure and ground state", "method": {"name": "r²SCAN+D3", "program": "dft", "in_general": "The crystal is relaxed with density functional theory in a plane-wave PAW code, using r²SCAN+D3, with spin. That is r²SCAN, a meta-GGA functional, with the D3(BJ) correction for dispersion forces. DFT starts from a learned potential's guess (PET-MAD or PET-OMat) where that lies near the starting structure, and from the starting structure too where the guess goes far. A few collinear magnetic orders are tried wherever a moment survives, and the relaxation keeps the starting symmetry unless such an order lowers it. All this is at 0 K, for perfectly ordered crystals, without zero-point energy, spin–orbit coupling or a Hubbard U. D3 adds an attraction between pairs of atoms, whose strength goes by their elements and their numbers of neighbours. It is used with Becke–Johnson damping and without its three-body term. D4 has one, but its pair terms differ too, since they depend on charges and have other fitted numbers. In the binding between layers, chains or molecules, that difference outweighed the triples in about half of 38 crystals that we compared. For some elements the pairs' strength can change abruptly with the number of neighbours, which put steps of up to 75 meV per atom in the energies of their measured crystals as we scaled the cells. Such steps turned up with Cr, Mn, Fe, Co, Ni, Ge, Mo, Tc, Ru, Pd, In, Sn, W, Re, Tl and Pb, though seldom with some of them.", "caveats": ["Spin–orbit coupling, which is left out, may narrow or close this gap. In our tests on 266 insulators with bismuth, pooled over methods from PBE and r²SCAN to hybrids and G₀W₀, it took 0.45 eV off the gap in the median, and up to 1.7."]}, "notes": ["The dispersion term of r²SCAN+D3 can change abruptly with an atom's number of neighbours. As we scaled measured crystals' cells, this put steps of up to 75 meV per atom in the energies of some with Mn. We didn't check this crystal or its elements' references for such a step. One could make its cell and energy wrong."], "caution": "Some of these results are doubtful; see the notes after them.", "structure": {"cell": {"a": 7.494, "b": 8.54, "c": 5.721}, "sites": [["Bi", "4g", 0.1552, 0.3331, 0], ["Mn", "4e", 0, 0, 0.26], ["Mn", "4h", 0.0943, 0.649, 0.5], ["O", "4f", 0, 0.5, 0.2849], ["O", "4g", 0.155, 0.0545, 0], ["O", "4h", 0.1458, 0.0725, 0.5], ["O", "8i", 0.1112, 0.7997, 0.2541]], "relaxed_in": "r²SCAN+D3", "starting_structure": "a measured one from the Crystallography Open Database", "before_relaxation": {"space_group": "Pbam", "cell": {"a": 7.54, "b": 8.534, "c": 5.766}, "sites": [["Bi", "4g", 0.1597, 0.3357, 0], ["Mn", "4e", 0, 0, 0.262], ["Mn", "4h", 0.093, 0.646, 0.5], ["O", "4f", 0, 0.5, 0.281], ["O", "4g", 0.147, 0.075, 0], ["O", "4h", 0.147, 0.082, 0.5], ["O", "8i", 0.114, 0.824, 0.25]]}}, "values": {"volume_Å3_per_atom": 11.44, "density_g_per_cm3": 7.24, "formation_energy_eV_per_atom": -1.906, "band_gap_eV": 1.61, "least_direct_gap_eV": 1.61, "magnetic_order": "antiferromagnetic", "net_spin_moment_μB_per_formula_unit": 0.0, "largest_atomic_spin_moment_μB": 3.17}, "measured": ["Measured at an unlisted temperature: a = 7.540 Å, b = 8.534 Å and c = 5.766 Å (Niizeki and Wachi, Zeitschrift für Kristallographie 127, 173, 1968; COD 9008146). The relaxed volume is 1.3% smaller. In the measured cell, the relaxed fractional coordinates put every atom within 0.21 Å of its measured place."], "notes_on_the_results": {"notes": ["Relaxed BiMn₂O₅: space group Pbam, 32 atoms in the primitive cell, 11.44 Å³ per atom, 7.24 g/cm³", "Neighbours: Bi has 8 O at 2.29 to 2.72 Å. Mn1 has 6 O (2 at 1.86, 2 at 1.90 and 2 at 1.94 Å) [MnO₆ octahedron, angles 80 to 98°]. Mn2 has 5 O (4 at 1.91 and 1 at 2.05 Å) [MnO₅ square pyramid]. O1 and O2 have 2 Mn at 1.91 to 1.94 Å (100° apart) and 2 Bi at 2.37 to 2.46 Å. O3 has 3 Mn (2 at 1.86 and 1 at 2.05 Å). O4 has 2 Mn at 1.90 and 1.91 Å (124° apart) and 2 Bi at 2.29 and 2.72 Å. The shortest Mn–Mn distance is 2.75 Å, Bi–Mn 3.30 Å and Bi–Bi 3.68 Å.", "DFT ends in this structure both from the starting structure and from a learned potential's guess.", "Formation energy: −1.906 eV per atom, from rhombohedral Bi (space group R-3m), antiferromagnetic δ-Mn (space group Im-3m, not its usual form) and O₂ molecules.", "Magnetism: antiferromagnetic, with no net moment. Spins are parallel out to 2.75 Å, and opposed in all of the Mn2–Mn2 pairs at 2.91 Å and in all of the Mn1–Mn1 pairs at 2.97 Å. The moments within atomic spheres, whose radii are about 0.4 of each atom's shortest bond and so grow with it, are Mn1 ±2.38, Mn2 ±3.16 μB.", "This is the lowest state found from 45 collinear starts. On the structure relaxed from parallel spins, rougher runs with fewer k-points give the states these energies in meV per Mn, by the share of pairs that are opposed: this order (none of Mn1–Mn1 at 2.77 Å, all of Mn2–Mn2 at 2.92 Å, all of Mn1–Mn1 at 2.98 Å, all of Mn1–Mn2 at 3.59 Å and half of Mn2–Mn2 at 4.12 Å), −22; none of Mn1–Mn1 at 2.77 Å, all of Mn2–Mn2 at 2.92 Å, none of Mn1–Mn1 at 2.98 Å, half of Mn1–Mn2 at 3.59 Å and all of Mn2–Mn2 at 4.12 Å, −18.9; none of Mn1–Mn1 at 2.77 Å, all of Mn2–Mn2 at 2.92 Å, none of Mn1–Mn1 at 2.98 Å, half of Mn1–Mn2 at 3.59 Å and none of Mn2–Mn2 at 4.12 Å, −18.2; all of Mn1–Mn1 at 2.77 Å, all of Mn2–Mn2 at 2.92 Å, none of Mn1–Mn1 at 2.98 Å, half of Mn1–Mn2 at 3.59 Å and none of Mn2–Mn2 at 4.12 Å, −17.2; parallel, 0. With each relaxed and with the full k-points, this state lies 27 meV per Mn below parallel spins. The list leaves out further states, from −17.0 up.", "This order shifts atoms by up to 0.01 Å, which is averaged out in the structure above.", "Band gap (r²SCAN+D3): 1.61 eV, direct. That is in the zone of the magnetic cell, which is twice as large as the crystal's primitive cell and folds its bands. Spin–orbit coupling, which is left out, may narrow or close this gap. In our tests on 266 insulators with bismuth, pooled over methods from PBE and r²SCAN to hybrids and G₀W₀, it took 0.45 eV off the gap in the median, and up to 1.7."]}, "run_times": {"this_calculation": ["The learned potential PET-OMat, first guess at the structure, which DFT may not use (32 atoms): 13 s on 4 vCPUs (AMD EPYC).", "r²SCAN+D3 single point, 2 runs (32 atoms, 24 k-points, spin-polarised): 28 s each on 4 vCPUs (AMD EPYC).", "r²SCAN+D3 single point, 54 runs (spin-polarised): from 8 s (32 atoms, 48 k-points, light settings) to 93 s (64 atoms, 24 k-points, light settings) on 16 vCPUs, summing to 25 min.", "r²SCAN+D3 relaxation, 6 runs (spin-polarised): from 22 s to 76 s (both of those: 32 atoms, 24 k-points, 6 steps) on 16 vCPUs, summing to 6.1 min.", "r²SCAN+D3 single point with band energies, 3 runs (64 atoms, 64 k-points, spin-polarised): from 2.5 min (bands at 41 k-points) to 3.7 min (bands at 28 k-points) on 16 vCPUs, summing to 9.2 min.", "s-dftd3, D3 dispersion energies at several volumes (32 atoms): 1 s on 4 vCPUs (AMD EPYC).", "Together these used 11 vCPU-hours."]}}